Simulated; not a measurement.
{"formula": "Zn5Al2S8", "space_group": "I-4m2", "property": "relaxed structure and formation energy", "method": {"name": "r²SCAN", "program": "dft", "known_error": "On compounds other than oxides and halides in our tests, it missed measured formation enthalpies by 0.06 eV per atom and volumes by 1.6% on average. Its competing phases and elements may have used any of our builds. Put on one zero, their energies agreed within 0.13 meV per atom in nine of ten, but about one magnetic run in fifty ended in another state."}, "notes": ["A learned potential took the relaxation's first steps, and DFT finished it. No distortion of lower symmetry was looked for, except any that an order of spins or orbitals brings, so the crystal may be unstable against one.", "The hull is built from a list of measured and predicted phases of these elements, in the same method. Most of those were relaxed by a learned potential and then loosely by DFT, which in a few left the potential's cell as it was.", "A label such as Zn1 counts that element's sites, in the structure's order.", "The formation energy is relative to hcp Zn, fcc Al and orthorhombic S₈.", "Our list of phases has no other structure of this formula, so none was compared.", "The gap in r²SCAN is typically 20 to 30% too narrow, by our tests."], "values": {"formation_energy_eV_per_atom": -1.058, "energy_above_hull_meV_per_atom": 28, "cohesive_energy_eV_per_atom": 3.6, "band_gap_eV": 2.95, "gap_is_direct": true, "least_direct_gap_eV": 2.95, "density_g_per_cm3": 3.52, "volume_Å3_per_atom": 20.07, "magnetic_order": "none", "dimensions_of_bonding": 3, "is_polar": false, "nearest_neighbours_Å": {"Al–S": 2.23, "Zn–S": 2.3}, "neighbours": {"Zn1": "4 S at 2.33 Å [ZnS₄ tetrahedron]", "Zn2": "4 S (2 at 2.30 and 2 at 2.39 Å) [ZnS₄ tetrahedron, angles 102 to 118°]", "Al": "4 S (2 at 2.23 and 2 at 2.32 Å) [AlS₄ tetrahedron, angles 106 to 120°]", "S1": "1 Al at 2.23 Å and 2 Zn at 2.30 Å", "S2": "1 Al at 2.32 Å and 3 Zn (1 at 2.33 and 2 at 2.39 Å)"}, "shortest_distances_of_other_pairs_Å": {"Zn–Al": 3.59, "Zn–Zn": 3.6}, "lowest_mixture_of_other_formulas": [{"formula": "ZnS", "space_group": "F-43m", "share_of_atoms": 0.533, "formation_energy_eV_per_atom": -0.982, "structure_is_from": "the Materials Project"}, {"formula": "ZnAl2S4", "space_group": "Fd-3m", "share_of_atoms": 0.467, "formation_energy_eV_per_atom": -1.204, "structure_is_from": "the Materials Project"}], "energy_above_that_mixture_meV_per_atom": 28}, "structure": {"cell": {"a": 7.563, "c": 10.525}, "sites": [["Zn", "2a", 0, 0, 0], ["Zn", "8h", 0.2377, 0.7377, 0.25], ["Al", "4f", 0, 0.5, 0.0085], ["S", "8i", 0.2446, 0, 0.6147], ["S", "8i", 0.2554, 0, 0.1247]], "relaxed_in": "r²SCAN", "before_relaxation": {"source": "a calculated one, made by putting other elements into a structure from the Materials Project or the Crystallography Open Database and relaxing it with the learned potential PET-OMat", "space_group": "I-4m2", "cell": {"a": 7.657, "c": 10.543}, "sites": [["Zn", "2a", 0, 0, 0], ["Zn", "8h", 0.2363, 0.7363, 0.25], ["Al", "4f", 0, 0.5, 0.0077], ["S", "8i", 0.2449, 0, 0.613], ["S", "8i", 0.2555, 0, 0.1252]]}}, "notes_on_the_results": {"notes": ["Through its 4 S, Zn1 shares corners with 8 Zn (Zn–S–Zn 105°) and 4 Al. Through its 4 S, Zn2 shares corners with 6 Zn (Zn–S–Zn 103 to 112°) and 4 Al. Through its 4 S, Al shares corners with 10 Zn.", "No moments survive from a start with parallel spins.", "The band gap is direct, at Γ."]}, "run_times": {"relaxation_and_ground_state": ["The learned potential PET-MAD, first guess at the structure, which DFT may not use (15 atoms): 12 s on 4 vCPUs (Intel Xeon).", "r²SCAN single point, 2 runs (15 atoms): 14 s (5×5×5 k-mesh) and 20 s (3×3×3 k-mesh, spin-polarised) on 4 vCPUs (Intel Xeon).", "r²SCAN relaxation (15 atoms, 3×3×3 k-mesh, 3 steps): 6 s on 4 vCPUs (AMD EPYC 9R45).", "r²SCAN single point with band energies, 2 runs (15 atoms, 3×3×3 k-mesh): 6 s (bands at 3 k-points) and 21 s (bands at 37 k-points) on 4 vCPUs (Intel Xeon).", "Together these used 5.3 vCPU-minutes."]}}